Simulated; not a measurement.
{"formula": "C12H10Cl2N2S2", "space_group": "P2_1/c", "property": "effective masses", "method": {"name": "r²SCAN+rVV10 without spin–orbit coupling or phonons, as the bare bands' conductivity masses, averaged over each edge's carriers at 300 K", "program": "The DFT code and BoltzTraP2 26.3.1"}, "notes": ["A carrier's mass is the harmonic mean over directions.", "The distance to the next band is the least at one k-point, among the states within 0.1 eV of the edge.", "Coordinates of k are in the reciprocal axes of the conventional cell.", "The remaining notes are on the crystal's structure and ground state.", "In a crystal of molecules, the gap in r²SCAN+rVV10 was typically 35 to 45% narrower than by G₀W₀ in our tests."], "values": {"electron_mass_mₑ": 3.2, "electron_masses_by_direction_mₑ": {"at 2° from the normal to the bc plane": 2.0, "along b": 2.6, "at 2° from c": 18}, "electron_density_of_states_mass_mₑ": 3.7, "effective_density_of_conduction_states_at_300_K_per_cm3": 1.8e+20, "conduction_bottom_at": "Γ", "distance_to_the_next_conduction_band_eV": 0.0, "hole_mass_mₑ": 5.2, "hole_masses_by_direction_mₑ": {"along b": 2.2, "at 9° from the normal to the bc plane": 11, "at 9° from c": 44}, "hole_density_of_states_mass_mₑ": 8.7, "effective_density_of_valence_states_at_300_K_per_cm3": 6.4e+20, "valence_top_at": "zone-boundary point k = (0, 0.5, 0)", "distance_to_the_next_valence_band_eV": 0.0}, "structure": {"cell": {"a": 14.436, "b": 4.704, "c": 10.497, "beta": 108.66}, "sites": [["C", "4e", 0.0015, 0.0824, 0.4379], ["C", "4e", 0.1355, 0.7362, 0.2345], ["C", "4e", 0.2222, 0.596, 0.792], ["C", "4e", 0.2843, 0.5935, 0.9224], ["C", "4e", 0.3602, 0.2319, 0.3262], ["C", "4e", 0.364, 0.0945, 0.4427], ["H", "4e", 0.0088, 0.5681, 0.8614], ["H", "4e", 0.0661, 0.2206, 0.4678], ["H", "4e", 0.1173, 0.5874, 0.304], ["H", "4e", 0.2726, 0.7249, 1.0006], ["H", "4e", 0.4216, 0.1267, 0.5369], ["N", "4e", 0.084, 0.74, 0.6112], ["S", "4e", 0.261, 0.1359, 0.1915], ["Cl", "4e", 0.4408, 0.0204, 0.8057]], "relaxed_in": "r²SCAN+rVV10", "starting_structure": "a measured one from the Crystallography Open Database"}, "ground_state": {"method": "r²SCAN+rVV10", "program": "dft", "energy_above_hull_meV_per_atom": 361, "magnetic_order": "none"}, "notes_on_the_results": {"notes": ["Two bands meet at the valence top, to within 5 meV."], "on_the_method": {"known_error": "We have no test on crystals of molecules or on bands as narrow as its electrons' and holes', whose masses depend strongly on the functional, and whose real carriers often hop as small polarons."}}, "run_times": {"this_property": ["r²SCAN+rVV10 single point with band energies, 7 runs (56 atoms, 18 k-points): from 9 s (bands at 1 k-point) to 2.2 min (bands at 320 k-points) on 16 vCPUs (Intel Xeon), summing to 6.7 min.", "BoltzTraP2, band interpolation and Boltzmann transport (56 atoms, 8 bands, 531 irreducible k-points): 20 s on 4 vCPUs (AMD EPYC).", "Together these used 1.8 vCPU-hours."]}}